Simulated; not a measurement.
{"series": "C crossing amorphous Ti–Si–N with 43 to 50% N", "what_changes": "the share of Si", "about": "These values are gathered from the members' own records, and the series may have further members that aren't given here. A pair of members is compared in the methods that have both. The methods disagree on it if two put it in opposite orders, each by more than any stated margin, and it's otherwise too close to tell if one is within that margin. Signs are counted likewise. A percentage is null where the mean size is within the margin. Agreement between methods doesn't show that they're right.", "quantities": [{"quantity": "the solution energy at a cell's lowest site, from the element's gas (or diamond, or α-boron), in eV", "methods_and_checks": ["Plane-wave PAW DFT in VASP 6.6.1, as means over periodic cells of 100 to 120 atoms that learned potentials quenched. The learned potential PET-MAD-S 1.6 mapped the guest's sites and hops. r²SCAN chose among them, and relaxed the lowest site and the highest saddle. PBEsol and RPBE are single points on those structures, scaled to their own volumes of the host, and may themselves prefer others. No value includes vibrations, and the search can miss a lower site or chain. Between the cells of one glass, the activation energy of diffusion has a standard deviation of about 15%. The solution energy's is 0.06 eV for H in alloys and 0.2 eV in nitrides and carbides (of a typical 0.4 eV), 0.2 to 0.3 eV for N, O and F (about 10%), 0.3 to 0.4 eV for B, C and Cl (35 to 50%), and 0.2, 0.45 and 0.7 eV for He, S and Ar (about 20%). Br's is 0.7 eV, as large as its typical value. A smaller difference between two hosts may be chance. This sort of case hasn't been checked against measurements. For H in metallic glasses, the same calculation mostly gave barriers that were too high, by 30 to 80%, and too low a D."], "members": [{"member": "amorphous TiN", "note": "The mean activation energies are over only 1 of the 2 cells. Its record lists doubts.", "r²SCAN": -0.71, "PBEsol": -0.35, "RPBE": -0.47}, {"member": "amorphous Ti₄₂Si₈N₅₀", "note": "Its record lists doubts.", "r²SCAN": -0.62, "PBEsol": -0.52, "RPBE": -0.4}, {"member": "amorphous Ti₃₅Si₂₂N₄₃", "note": "Its record lists doubts.", "r²SCAN": -0.38, "PBEsol": -0.12, "RPBE": -0.21}], "agreement": {"margin": 0.05, "all methods": {"on_each_member's_sign": {"agree": 3, "disagree": 0}, "on_each_pair's_order": {"agree": 2, "disagree": 1}}, "PBEsol against r²SCAN": {"on_each_member's_sign": {"agree": 3, "disagree": 0}, "on_each_pair's_order": {"agree": 2, "disagree": 1}, "mean_difference": 0.24, "mean_absolute_difference_as_percent_of_the_mean_size": 42.1, "mean_absolute_difference_in_changes_between_members_as_percent_of_their_mean_size": 78.8}, "RPBE against r²SCAN": {"on_each_member's_sign": {"agree": 3, "disagree": 0}, "on_each_pair's_order": {"agree": 3, "disagree": 0}, "mean_difference": 0.21, "mean_absolute_difference_as_percent_of_the_mean_size": 36.8, "mean_absolute_difference_in_changes_between_members_as_percent_of_their_mean_size": 21.2}}}, {"quantity": "the activation energy of permeation: the highest saddle on the lowest endless chain, from the element's gas (or diamond, or α-boron), in eV", "methods_and_checks": ["Plane-wave PAW DFT in VASP 6.6.1, as means over periodic cells of 100 to 120 atoms that learned potentials quenched. The learned potential PET-MAD-S 1.6 mapped the guest's sites and hops. r²SCAN chose among them, and relaxed the lowest site and the highest saddle. PBEsol and RPBE are single points on those structures, scaled to their own volumes of the host, and may themselves prefer others. No value includes vibrations, and the search can miss a lower site or chain. Between the cells of one glass, the activation energy of diffusion has a standard deviation of about 15%. The solution energy's is 0.06 eV for H in alloys and 0.2 eV in nitrides and carbides (of a typical 0.4 eV), 0.2 to 0.3 eV for N, O and F (about 10%), 0.3 to 0.4 eV for B, C and Cl (35 to 50%), and 0.2, 0.45 and 0.7 eV for He, S and Ar (about 20%). Br's is 0.7 eV, as large as its typical value. A smaller difference between two hosts may be chance. This sort of case hasn't been checked against measurements. For H in metallic glasses, the same calculation mostly gave barriers that were too high, by 30 to 80%, and too low a D."], "members": [{"member": "amorphous TiN", "note": "The mean activation energies are over only 1 of the 2 cells. Its record lists doubts.", "r²SCAN": 3.28, "PBEsol": 3.34, "RPBE": 3.05}, {"member": "amorphous Ti₄₂Si₈N₅₀", "note": "Its record lists doubts.", "r²SCAN": 2.92, "PBEsol": 2.9, "RPBE": 2.94}, {"member": "amorphous Ti₃₅Si₂₂N₄₃", "note": "Its record lists doubts.", "r²SCAN": 2.33, "PBEsol": 2.42, "RPBE": 2.26}], "agreement": {"margin": 0.05, "all methods": {"on_each_member's_sign": {"agree": 3, "disagree": 0}, "on_each_pair's_order": {"agree": 3, "disagree": 0}}, "PBEsol against r²SCAN": {"on_each_member's_sign": {"agree": 3, "disagree": 0}, "on_each_pair's_order": {"agree": 3, "disagree": 0}, "mean_difference": 0.0433, "mean_absolute_difference_as_percent_of_the_mean_size": 2.0, "mean_absolute_difference_in_changes_between_members_as_percent_of_their_mean_size": 11.6}, "RPBE against r²SCAN": {"on_each_member's_sign": {"agree": 3, "disagree": 0}, "on_each_pair's_order": {"agree": 3, "disagree": 0}, "mean_difference": -0.0933, "mean_absolute_difference_as_percent_of_the_mean_size": 3.8, "mean_absolute_difference_in_changes_between_members_as_percent_of_their_mean_size": 26.3}}}, {"quantity": "the activation energy of diffusion: the highest saddle on the lowest endless chain, over the lowest site, in eV", "methods_and_checks": ["Plane-wave PAW DFT in VASP 6.6.1, as means over periodic cells of 100 to 120 atoms that learned potentials quenched. The learned potential PET-MAD-S 1.6 mapped the guest's sites and hops. r²SCAN chose among them, and relaxed the lowest site and the highest saddle. PBEsol and RPBE are single points on those structures, scaled to their own volumes of the host, and may themselves prefer others. No value includes vibrations, and the search can miss a lower site or chain. Between the cells of one glass, the activation energy of diffusion has a standard deviation of about 15%. The solution energy's is 0.06 eV for H in alloys and 0.2 eV in nitrides and carbides (of a typical 0.4 eV), 0.2 to 0.3 eV for N, O and F (about 10%), 0.3 to 0.4 eV for B, C and Cl (35 to 50%), and 0.2, 0.45 and 0.7 eV for He, S and Ar (about 20%). Br's is 0.7 eV, as large as its typical value. A smaller difference between two hosts may be chance. This sort of case hasn't been checked against measurements. For H in metallic glasses, the same calculation mostly gave barriers that were too high, by 30 to 80%, and too low a D."], "members": [{"member": "amorphous TiN", "note": "The mean activation energies are over only 1 of the 2 cells. Its record lists doubts.", "r²SCAN": 3.93, "PBEsol": 3.47, "RPBE": 3.32}, {"member": "amorphous Ti₄₂Si₈N₅₀", "note": "Its record lists doubts.", "r²SCAN": 3.55, "PBEsol": 3.42, "RPBE": 3.33}, {"member": "amorphous Ti₃₅Si₂₂N₄₃", "note": "Its record lists doubts.", "r²SCAN": 2.71, "PBEsol": 2.54, "RPBE": 2.47}], "agreement": {"margin": 0.05, "all methods": {"on_each_member's_sign": {"agree": 3, "disagree": 0}, "on_each_pair's_order": {"agree": 2, "disagree": 0, "too_close_to_tell": 1}}, "PBEsol against r²SCAN": {"on_each_member's_sign": {"agree": 3, "disagree": 0}, "on_each_pair's_order": {"agree": 2, "disagree": 0, "too_close_to_tell": 1}, "mean_difference": -0.253, "mean_absolute_difference_as_percent_of_the_mean_size": 7.5, "mean_absolute_difference_in_changes_between_members_as_percent_of_their_mean_size": 27.0}, "RPBE against r²SCAN": {"on_each_member's_sign": {"agree": 3, "disagree": 0}, "on_each_pair's_order": {"agree": 2, "disagree": 0, "too_close_to_tell": 1}, "mean_difference": -0.357, "mean_absolute_difference_as_percent_of_the_mean_size": 10.5, "mean_absolute_difference_in_changes_between_members_as_percent_of_their_mean_size": 32.0}}}]}